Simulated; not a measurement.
{"formula": "FeInO", "space_group": "P4/mmm", "property": "band gap", "method": {"name": "HSE06, without phonons or spin–orbit coupling", "program": "dft", "known_error": "In our tests HSE06 left no gap in two magnets that are measured to have one of about 1 eV or more."}, "notes": ["The calculation keeps the crystal's symmetry, so it could miss a gap that needs orbitals or charges to order, or atoms to pair.", "The remaining notes are on the crystal's structure and ground state.", "Without a U, r²SCAN+rVV10 can turn an insulating oxide or halide with moments into a metal.", "r²SCAN+rVV10 can give a metal moments that are too large, or that the real one lacks, and can choose the wrong order."], "caution": "The crystal's structure or ground state is in some doubt; see the notes after the results.", "structure": {"cell": {"a": 2.86, "c": 6.112}, "sites": [["Fe", "1a", 0, 0, 0], ["In", "1b", 0, 0, 0.5], ["O", "1c", 0.5, 0.5, 0]], "relaxed_in": "r²SCAN+rVV10", "starting_structure": "a calculated one from the Alexandria database"}, "values": {"band_gap_eV": 0.0}, "ground_state": {"method": "r²SCAN+rVV10", "program": "dft", "energy_above_hull_meV_per_atom": 396, "band_gap_eV": 0.0, "magnetic_order": "antiferromagnetic"}, "notes_on_the_results": {"notes": ["The remaining notes are on the crystal's structure and ground state.", "The crystal's strongest bonds, judged by their lengths, formed layers before its relaxation, and now form a three-dimensional network.", "In its magnetic order, a distortion shifts atoms by up to 0.02 Å, which is averaged out in the structure that is given."]}, "run_times": {"this_property": ["HSE06 single point with band energies, 2 runs (12 atoms, 96 k-points, bands at 8 k-points, spin-polarised): 41 to 46 s each on 16 vCPUs (AMD EPYC).", "PBEsol+U single point, 2 runs (12 atoms, 12 k-points, spin-polarised): 8 s each on 4 vCPUs (Intel Xeon).", "PBEsol+U search for the lowest filling of the orbitals (12 atoms, 12 k-points, spin-polarised, light settings): 30 s on 4 vCPUs (Intel Xeon).", "Together these used 26 vCPU-minutes."]}}